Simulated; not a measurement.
{"formula": "CoMnCrO4", "space_group": "P4_122", "property": "phonon spectrum", "method": {"name": "harmonic phonons by finite displacements in r²SCAN+U", "program": "The DFT code for the forces and phonopy 4.13 for the interpolation, with our own scripts for the force constants and sums", "known_error": "In our tests of r²SCAN on magnetic insulators, mostly with a U, the highest optical frequency at Γ, without any longitudinal shift, was typically 1% from the measured one and at worst 35% (17 crystals), and the entropy, which lacks the spins' part, up to 22% too low (4)."}, "notes": ["The force constants are from frozen waves at 6 distinct wavevectors, on a superlattice that is at least 11 Å across.", "The sums over the modes are given whether or not the crystal survives to each temperature, and leave out anharmonicity, thermal expansion and the spins' part.", "The forces are those of its calculated ferrimagnetic order at 0 K.", "An instability between the calculated wavevectors could be missed, as could a weak one to a uniform strain.", "The Debye temperature is that of a Debye spectrum with the same mean frequency, and can lie far from the usual one, which rests on the sound waves.", "The dispersion's lines are in the reciprocal axes of the conventional cell, and run from Γ up to the wave that doubles the primitive cell. A point with * is interpolated, which is least sure for the lowest branches, and can make a real mode imaginary. Without the LO–TO splitting, its longitudinal modes may be too low at ζ = 0, and any interpolated point is less sure.", "The remaining notes are on the crystal's structure and ground state.", "In our tests on oxides, the gap in r²SCAN with a U missed measured ones by 0.5 eV on average, and was about as often too wide as too narrow.", "r²SCAN+U can choose the wrong magnetic order, or give one to a crystal that really has none."], "caution": "Some of these results are doubtful; see the notes after them.", "structure": {"cell": {"a": 5.831, "c": 8.71}, "sites": [["Co", "4c", 0.2479, 0.2479, 0.375], ["Mn", "4a", 0, 0.252, 0], ["Cr", "4b", 0.5, 0.2507, 0], ["O", "8d", 0.0291, 0.247, 0.7519], ["O", "8d", 0.2476, 0.4813, 0.9826]], "relaxed_in": "r²SCAN+U (U = 2.3 eV on Co, 1.7 eV on Mn and 1 eV on Cr)", "starting_structure": "a calculated one from the Open Quantum Materials Database"}, "values": {"has_imaginary_modes": false, "highest_frequency_cm-1": 690, "optical_frequencies_at_gamma_cm-1": [126, 126, 132, 132, 166, 166, 175, 179, 186, 186, 187, 187, 189, 195, 195, 202, 209, 226, 232, 232, 238, 252, 252, 274, 275, 277, 283, 291, 291, 301, 305, 340, 340, 355, 363, 377, 377, 393, 393, 397, 399, 402, 411, 411, 431, 431, 439, 450, 454, 456, 466, 467, 467, 468, 478, 478, 481, 489, 498, 502, 502, 519, 522, 524, 524, 540, 553, 568, 568, 577, 578, 581, 581, 586, 612, 624, 624, 646, 651, 651, 675], "frequencies_at_zone_boundary_cm-1": {"X": [75, 96, 114, 116, 138, 144, 152, 152, 154, 165, 176, 180, 183, 189, 202, 204, 206, 217, 220, 220, 222, 222, 226, 254, 270, 273, 284, 291, 293, 295, 298, 305, 320, 323, 334, 336, 343, 356, 356, 373, 381, 382, 388, 391, 400, 407, 419, 428, 435, 438, 445, 446, 454, 461, 463, 463, 472, 472, 476, 481, 484, 487, 516, 526, 534, 536, 541, 551, 552, 556, 558, 561, 565, 574, 595, 598, 606, 606, 633, 640, 649, 651, 684, 685], "Z": [75, 75, 75, 75, 129, 129, 153, 153, 156, 156, 178, 178, 184, 184, 188, 188, 201, 201, 214, 214, 217, 217, 223, 223, 249, 249, 264, 264, 289, 289, 306, 306, 321, 321, 327, 327, 363, 363, 382, 382, 393, 393, 403, 403, 408, 408, 431, 431, 443, 443, 447, 447, 458, 458, 469, 469, 483, 483, 487, 487, 499, 499, 508, 508, 512, 512, 532, 532, 551, 551, 566, 566, 579, 579, 582, 582, 623, 623, 626, 626, 640, 640, 670, 670], "R": [95, 95, 100, 100, 129, 129, 139, 139, 165, 165, 178, 178, 192, 192, 199, 199, 206, 206, 232, 232, 245, 245, 255, 255, 259, 259, 277, 277, 290, 290, 304, 304, 310, 310, 338, 338, 354, 354, 364, 364, 377, 377, 392, 392, 404, 404, 424, 424, 431, 431, 450, 450, 458, 458, 462, 462, 472, 472, 480, 480, 484, 484, 524, 524, 527, 527, 546, 546, 555, 555, 558, 558, 574, 574, 589, 589, 616, 616, 631, 631, 652, 652, 684, 684], "M": [136, 139, 140, 140, 142, 145, 145, 149, 180, 184, 184, 186, 187, 193, 193, 196, 213, 222, 222, 238, 246, 260, 260, 270, 270, 270, 270, 273, 280, 288, 290, 290, 328, 334, 344, 344, 348, 353, 353, 371, 374, 382, 382, 388, 388, 395, 397, 424, 440, 441, 444, 444, 451, 463, 464, 464, 464, 477, 477, 478, 526, 527, 538, 538, 540, 553, 553, 558, 558, 559, 562, 568, 573, 573, 579, 589, 613, 616, 635, 635, 637, 637, 650, 650], "A": [140, 140, 142, 142, 145, 145, 149, 149, 179, 179, 189, 189, 189, 189, 199, 199, 203, 203, 217, 217, 249, 249, 271, 271, 272, 272, 278, 278, 286, 286, 301, 301, 325, 325, 342, 342, 348, 348, 361, 361, 361, 361, 391, 391, 399, 399, 411, 411, 441, 441, 450, 450, 456, 456, 463, 463, 467, 467, 479, 479, 534, 534, 536, 536, 537, 537, 553, 553, 559, 559, 567, 567, 576, 576, 579, 579, 623, 623, 625, 625, 647, 647, 648, 648]}, "dispersion_cm-1": {"(ζ, 0, 0)": {"ζ = 0": [0, 0, 0, 126, 126, 132, 132, 166, 166, 175, 179, 186, 186, 187, 187, 189, 195, 195, 202, 209, 227, 232, 232, 238, 252, 252, 274, 275, 277, 283, 291, 291, 301, 305, 340, 340, 355, 363, 377, 377, 393, 393, 397, 399, 402, 411, 411, 431, 431, 439, 450, 454, 456, 466, 467, 467, 468, 478, 478, 481, 489, 498, 502, 502, 519, 522, 524, 524, 540, 553, 568, 568, 577, 578, 581, 581, 586, 612, 624, 624, 646, 651, 651, 675], "ζ = 1/4*": [41, 58, 105, 120, 129, 138, 153, 157, 163, 170, 172, 175, 185, 188, 190, 197, 198, 206, 210, 218, 223, 231, 237, 246, 253, 263, 267, 280, 280, 292, 296, 304, 317, 319, 336, 343, 354, 359, 363, 374, 383, 384, 394, 394, 405, 406, 413, 431, 432, 440, 440, 450, 457, 462, 466, 468, 470, 475, 476, 480, 488, 504, 507, 510, 524, 527, 528, 543, 546, 554, 561, 567, 569, 583, 584, 588, 602, 614, 616, 637, 640, 646, 672, 684], "ζ = 1/2": [75, 96, 114, 116, 138, 144, 152, 152, 154, 165, 176, 180, 183, 189, 202, 204, 206, 217, 220, 220, 222, 222, 226, 254, 270, 273, 284, 291, 293, 295, 298, 305, 320, 323, 334, 336, 343, 356, 356, 373, 381, 382, 388, 391, 400, 407, 419, 428, 435, 438, 445, 446, 454, 461, 463, 463, 472, 472, 476, 481, 484, 487, 516, 526, 534, 536, 541, 551, 552, 556, 558, 561, 565, 574, 595, 598, 606, 606, 633, 640, 649, 651, 684, 685]}, "(ζ, ζ, 0)": {"ζ = 0": [0, 0, 0, 126, 126, 132, 132, 166, 166, 175, 179, 186, 186, 187, 187, 189, 195, 195, 202, 209, 227, 232, 232, 238, 252, 252, 274, 275, 277, 283, 291, 291, 301, 305, 340, 340, 355, 363, 377, 377, 393, 393, 397, 399, 402, 411, 411, 431, 431, 439, 450, 454, 456, 466, 467, 467, 468, 478, 478, 481, 489, 498, 502, 502, 519, 522, 524, 524, 540, 553, 568, 568, 577, 578, 581, 581, 586, 612, 624, 624, 646, 651, 651, 675], "ζ = 1/4*": [79, 86, 127, 138, 143, 147, 147, 153, 172, 174, 176, 180, 184, 184, 193, 196, 203, 205, 208, 216, 222, 226, 251, 254, 262, 263, 266, 274, 291, 296, 305, 310, 323, 330, 330, 346, 349, 356, 363, 367, 380, 384, 387, 390, 403, 405, 408, 424, 433, 435, 441, 446, 458, 462, 462, 464, 471, 473, 477, 484, 502, 509, 517, 521, 527, 534, 534, 542, 552, 554, 560, 564, 578, 582, 590, 597, 602, 605, 629, 632, 635, 661, 663, 675], "ζ = 1/2": [136, 139, 140, 140, 142, 145, 145, 149, 180, 184, 184, 186, 187, 193, 193, 196, 213, 222, 222, 238, 246, 260, 260, 270, 270, 270, 270, 273, 280, 288, 290, 290, 328, 334, 344, 344, 348, 353, 353, 371, 374, 382, 382, 388, 388, 395, 397, 424, 440, 441, 444, 444, 451, 463, 464, 464, 464, 477, 477, 478, 526, 527, 538, 538, 540, 553, 553, 558, 558, 559, 562, 568, 573, 573, 579, 589, 613, 616, 635, 635, 637, 637, 650, 650]}, "(0, 0, ζ)": {"ζ = 0": [0, 0, 0, 126, 126, 132, 132, 166, 166, 175, 179, 186, 186, 187, 187, 189, 195, 195, 202, 209, 227, 232, 232, 238, 252, 252, 274, 275, 277, 283, 291, 291, 301, 305, 340, 340, 355, 363, 377, 377, 393, 393, 397, 399, 402, 411, 411, 431, 431, 439, 450, 454, 456, 466, 467, 467, 468, 478, 478, 481, 489, 498, 502, 502, 519, 522, 524, 524, 540, 553, 568, 568, 577, 578, 581, 581, 586, 612, 624, 624, 646, 651, 651, 675], "ζ = 1/4*": [39, 39, 68, 106, 106, 143, 145, 162, 163, 176, 179, 180, 183, 185, 187, 189, 192, 200, 203, 208, 213, 227, 232, 235, 253, 255, 258, 267, 285, 292, 300, 302, 307, 308, 334, 338, 358, 368, 378, 386, 386, 397, 400, 403, 405, 410, 416, 434, 437, 445, 451, 454, 457, 462, 467, 470, 473, 480, 480, 485, 495, 496, 499, 505, 507, 516, 519, 543, 544, 557, 559, 572, 578, 579, 579, 582, 595, 616, 625, 637, 640, 644, 662, 674], "ζ = 1/2": [75, 75, 75, 75, 129, 129, 153, 153, 156, 156, 178, 178, 184, 184, 188, 188, 201, 201, 214, 214, 217, 217, 223, 223, 249, 249, 264, 264, 289, 289, 306, 306, 321, 321, 327, 327, 363, 363, 382, 382, 393, 393, 403, 403, 408, 408, 431, 431, 443, 443, 447, 447, 458, 458, 469, 469, 483, 483, 487, 487, 499, 499, 508, 508, 512, 512, 532, 532, 551, 551, 566, 566, 579, 579, 582, 582, 623, 623, 626, 626, 640, 640, 670, 670]}}, "density_of_states": {"bin_width_cm-1": 40, "percent_of_modes": [0, 1, 2, 6, 10, 7, 6, 6, 6, 7, 6, 11, 5, 8, 7, 5, 4, 0]}, "mean_frequency_cm-1": 379, "mean_frequency_by_element_cm-1": {"Co": 208, "Mn": 286, "Cr": 323, "O": 459}, "debye_temperature_of_the_mean_frequency_K": 727, "widest_gap_cm-1": 0, "zero_point_energy_meV_per_atom": 70.5, "vibrational_free_energy_meV_per_atom": {"50 K": 70, "100 K": 70, "200 K": 63, "298 K": 50, "600 K": -26, "1000 K": -183}, "vibrational_entropy_J_per_K_mol_atoms": {"50 K": 0.5, "100 K": 2.9, "200 K": 9.8, "298 K": 16.3, "600 K": 31.2, "1000 K": 43.3}, "isochoric_heat_capacity_J_per_K_mol_atoms": {"50 K": 1.5, "100 K": 6.0, "200 K": 14.2, "298 K": 18.7, "600 K": 23.1, "1000 K": 24.2}, "isochoric_specific_heat_at_298_K_J_per_g_K": 0.568, "mean_on_site_force_constant_N_per_m": {"Co": 180, "Mn": 323, "Cr": 378, "O": 216}, "rms_displacement_along_one_axis_at_298_K_Å": {"Co": 0.069, "Mn": 0.062, "Cr": 0.058, "O": 0.071}, "rms_displacement_along_one_axis_at_0_K_Å": {"Co": 0.04, "Mn": 0.037, "Cr": 0.036, "O": 0.052}, "rms_displacement_by_axis_at_298_K_Å": {"Co": {"c": 0.07, "perpendicular to c": 0.069}, "Mn": {"c": 0.065, "perpendicular to c": 0.059}, "Cr": {"c": 0.059, "perpendicular to c": 0.058}, "O": {"c": 0.072, "perpendicular to c": 0.07}}}, "ground_state": {"method": "r²SCAN+U", "program": "dft", "energy_above_hull_meV_per_atom": 18, "magnetic_order": "ferrimagnetic"}, "notes_on_the_results": {"notes": ["No Born charges could be had, so the LO–TO splitting is left out near Γ, and the top of each band of modes may be too low. So may the highest frequency, and any gap between the bands may be too wide or not be real.", "The zone's boundary is listed only where a wave doubles the cell. The softest mode there has 31% of its kinetic energy on Cr, 31% on O, 20% on Co and 18% on Mn, and moves the atoms mostly perpendicular to c.", "The spectrum has no gap wider than 6 cm⁻¹."]}, "run_times": {"this_property": ["r²SCAN+U single point, 101 runs (spin-polarised): from 42 s (28 atoms, 256 k-points) to 17 min (56 atoms, 128 k-points) on 16 vCPUs, summing to 11 h.", "PBEsol+U single point, 6 runs (28 atoms, 36 k-points, spin-polarised): 17 to 91 s each on 4 vCPUs (Intel Xeon), summing to 4.9 min.", "PBEsol+U single point (28 atoms, 294 k-points, spin-polarised): 35 s on 16 vCPUs (Intel Xeon).", "PBEsol+U search for the lowest filling of the orbitals (28 atoms, 8 k-points, spin-polarised, light settings): 73 s on 4 vCPUs (Intel Xeon).", "PBEsol+U relaxation, 2 runs (28 atoms, spin-polarised): 22 s (150 k-points, 2 steps) and 24 s (64 k-points, 6 steps) on 16 vCPUs (AMD EPYC).", "PBEsol+U single point with band energies, 2 runs (28 atoms, 294 k-points, spin-polarised): 69 s (bands at 15 k-points) and 82 s (bands at 99 k-points) on 16 vCPUs (Intel Xeon).", "phonopy, phonon spectrum and thermal properties from given force constants (28 atoms): 2 s on 4 vCPUs (Intel Xeon).", "phonopy, phonon density of states from given force constants (28 atoms): 2 s on 4 vCPUs (Intel Xeon).", "phonopy, phonon dispersion from given force constants (28 atoms): 2 s on 4 vCPUs (Intel Xeon).", "Together these used 182 vCPU-hours."]}}